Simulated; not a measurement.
{"formula": "InGeO3", "space_group": "P-31m", "property": "point defect", "of": {"defect": "S on O's site"}, "method": {"name": "r²SCAN supercell at one k-point, searched from several starting structures in PBEsol, corrected for its size, and set against HSE06's band edges", "program": "VASP 6.6.1, with our DFT code for the band edges and the permittivity, and pydefect 0.10.1 for the correction"}, "notes": ["Charges from +2 to −2 were calculated, in a supercell of 80 atoms whose images lie 10.6 Å apart. There, at one mean-value k-point, away from Γ, VASP relaxed 16 defect structures with PBEsol, and then, with r²SCAN, the best at each charge that the defect held. A relaxation stops, often at its first step in the second functional, once it is predicted to gain under 4 meV more in the first or 8 meV in the second, and that gain is counted. One that runs out of steps may have up to 50 meV left. The size correction (after Kumagai and Oba) uses a static permittivity of 7.9 to 10.6 by axis.", "An electron that might trap itself beside it wasn't sought. Only the nearest neighbours are listed, so longer bonds may be left out.", "The remaining notes are on the crystal's structure and ground state.", "The gap of an oxide of Zn, Cd, In or tetravalent Sn in r²SCAN is often half the real one."], "caution": "Some of these results are doubtful; see the notes after them.", "structure": {"cell": {"a": 5.316, "c": 5.959}, "sites": [["In", "2c", "1/3", "2/3", 0], ["Ge", "2e", 0, 0, 0.2967], ["O", "6k", 0.317, 0, 0.1973]], "relaxed_in": "r²SCAN", "starting_structure": "a calculated one from the Alexandria database"}, "values": {"stable_charges": null, "transition_levels": null, "formation_energy_with_fermi_level_at_valence_band_top_eV": null, "formation_energy_with_fermi_level_in_mid_gap_eV": null}, "ground_state": {"method": "r²SCAN", "program": "our DFT code", "energy_above_hull_meV_per_atom": 82, "magnetic_order": "none"}, "notes_on_the_results": {"notes": ["The band edges are HSE06's, by our DFT code, 2.7 eV apart. Aligned by the mean electrostatic potential, HSE06's valence-band top lies 0.55 eV below r²SCAN's, and its conduction-band bottom 0.25 eV above r²SCAN's, whose gap is 1.94 eV with the supercell's settings. Unless it is said below, a deep level stays put while those edges move, so its depth changes by that edge's shift.", "The defect's levels aren't settled, since the search for a trapped hole found only one that has at most a quarter of its orbital on any one atom, and whose depth this method can't give. Such a carrier can still be a small polaron that one atom shares with its neighbours. By r²SCAN or r²SCAN+rVV10, with the self-interaction taken out, most that we examined had over two thirds of their orbital on seven atoms.", "What follows is what came out all the same, and none of it is settled. As the Fermi level rises through the gap, the defect's charge goes from +2 to 0. (+2/0) lies 0.53 eV above the valence-band top and 2.20 eV below the conduction-band bottom. It takes more than one electron at once, and there the charge +1 lies at most 0.53 eV higher (which is what a free hole adds to the charge of 0), so the size of any negative U isn't known.", "At a charge of 0, it has 1 Ge at 2.22 Å and 2 In at 2.53 Å, where O had 1 Ge at 1.79 Å and 2 In at 2.16 Å, and lies 0.7 Å off the site. At a charge of +2, it has 2 Ge at 2.15 to 2.35 Å, where O had 1 Ge at 1.79 Å and 2 In at 2.16 Å (of which 2 In are now 2.98 to 3.15 Å away), and lies 1.2 Å off the site, and one O atom has moved 0.9 Å towards the defect's site.", "Formation energy, not settled: 0.67 eV with the Fermi level in mid-gap (−0.39 eV at the valence-band top and 0.67 eV at the conduction-band bottom), under the conditions of growth that favour the defect most, with chemical potentials, counted from the elements at 0 K, of −0.95 eV for S and −2.75 eV for O, in equilibrium with elemental Ge, solid In₂O₃ from the Materials Project, solid In₂Ge₂O₇ from the Materials Project and solid In₄GeS₄ from the Materials Project. Where the energy is below zero, the defect would form until it had moved the Fermi level. These energies put the crystal 82 meV per atom above its competing phases of other formulas, so it is taken as level with them, which narrows the chemical potentials' range or fixes them.", "These further numbers aren't settled. At a charge of +1 the search for a trapped hole found one that is bound by 0.47 eV, but only 16% of it lies on its leading atom. The distortion that traps the hole costs 0.76 eV, so that its light would peak at 1.50 eV."], "on_the_method": {"known_error": "This sort of defect wasn't checked systematically, but donors' levels deeper than 0.1 eV were 0.4 eV from measured ones on average, and anion vacancies' 0.6 eV; formation energies were 0.5 eV off for Schottky and Frenkel pairs, nearly all in halides, and a like calculation of neutral oxygen vacancies was 0.8 eV off."}}, "run_times": {"this_property": ["Our DFT code, r²SCAN single point (10 atoms, 81 k-points): 6 s on 4 vCPUs (AMD EPYC).", "Our DFT code, HSE06 single point with band energies (10 atoms, 81 k-points, bands at 2 k-points): 32 s on 16 vCPUs (AMD EPYC).", "Our DFT code, r²SCAN single point with band energies (10 atoms, 180 k-points, bands at 4 k-points): 7 s on 4 vCPUs (AMD EPYC).", "Our DFT code, r²SCAN DFPT Γ-point phonons, permittivity and Born charges with their ground state (10 atoms, 5×5×5 k-mesh, further k-points of its own for the field's response): 1.7 min on 4 vCPUs (Intel Xeon 6975P-C).", "pydefect, finite-size charge corrections, 25 runs: 2 to 5 s each on 4 vCPUs (AMD EPYC), summing to 66 s.", "Its runs, timed or not, include those on the perfect crystal, and any on an element, but not those behind its hull of competing phases."]}}